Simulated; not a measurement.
{"film": "amorphous Ga–Sn–Zn oxide (Ga:Sn:Zn = 1:2:4)", "defect": "one H in an oxygen vacancy", "series": "Single H atoms in oxygen vacancies in amorphous Ga–Sn–Zn oxide (Ga:Sn:Zn = 1:2:4), from site to site", "method": "Plane-wave PAW DFT in our DFT code, at the one k-point (¼, ¼, ¼) and at the film's own fixed lattice. r²SCAN found the structures, with the middle of a smooth cutoff at 330 eV in the searches and then at 540 eV. HSE06, DD-PBE0 and HISS are single points at those structures, at 510 eV. DD-PBE0 has 1/ε∞ = 0.275 of exact exchange, by the film's calculated ε∞, and HISS is a double range-separated hybrid. An even number of electrons was relaxed without spin, and then tested for a lower magnetic state in r²SCAN, but in the hybrids only at saddles with a narrow gap. \"HSE06, relaxed\" is no single point, but has each structure converged again in HSE06. At each charge DFT relaxed starting structures about the site, and for a full shell that stayed there a learned potential proposed more. The lowest form at the site was taken, which needn't be the lowest in the cell. Where hops were searched, it then settled, step by step, into any lower minimum that it reaches with its electrons kept, either over less than 0.2 eV or, if that minimum is no hop away, by a way no higher than its lowest hop. Values are for the settled form unless they say otherwise. Only forms with the H on metal were searched, and a hydroxyl beside trapped electrons may lie lower, as one did by 1.1 eV in r²SCAN in a cell of amorphous SnO₂. Further electrons count as the defect's if a metal within 4.2 Å of the H has a good share of them, so their trap may be a new bond beside it. Some starts at −1 moved metals, an O or the H by 1 to 3 Å to make room for one, and how fast such a form arises is unknown. The learned potential followed up only the first round of those starts, and only where that gave a new or lower form. A formation energy has the Fermi level at the conduction edge, counts O from ½O₂ and H from ½H₂ at rest, and has Kumagai and Oba's correction for a charge's images. A level (q/q′) is the Fermi level at which those charges tie. Levels are counted from the same method's conduction edge in the perfect cell, with its atoms at rest, so a negative one is in the gap and a positive one in the band. That edge is at Γ, from a 2×2×2 mesh. Electrons that spread over more than a quarter of the atoms are the band's, and give no value. Atoms' shares and charges, lengths and harmonic wavenumbers are r²SCAN's. A free energy adds the ideal gas and three modes for each atom that comes or goes, and no other change in the film's vibrations or edges. To see whether the glass itself had relaxed, each full shell's form was undone, with any missing O put back in the best of up to 25 holes. A form one hop away wasn't, and may include such a gain. It's the end of one of the lowest few hops, and others may end lower. A metal counts as bonded to O and to H within 2.35 and 2.2 Å for Ga, 2.6 and 2.35 Å for Sn and 2.5 and 2.25 Å for Zn. A bond to O is broken or made if it passes that by 0.15 Å on both sides. Coordinates are in Å from the O, the vacant site, the H or the middle of two H.", "film's_making": "The film is modelled by 6 cubic and periodic cells of 165 atoms, with no surface and no hydrogen of their own. They're fully oxidised (Ga at +3, Sn at +4, Zn at +2), so no cation dopes them, and they have no carriers. A learned potential cooled each from a melt, at 30 K/ps from 1,900 to 700 K, at no pressure. Its cations began mixed at random, and cells so small can't show whether they would separate. r²SCAN relaxed the cells to zero pressure, though a cube keeps a shear stress, mostly of 1 to 2 GPa, and aged them: it put a vacancy (neutral, and +2) or a proton at each O, or a hydride beside each metal atom, relaxed, undid that and relaxed again, and kept forms that were over 0.04 eV lower with no O–O or metal–metal bond. A wider search can still find lower ones. A sputtered or ALD film isn't made so, and its structure may differ.", "known_errors": "A random sample of defects was repeated, across some tens of amorphous oxides of In or Sn with various other cations. At the same structures, 34 r²SCAN levels differed in VASP by 0.03 eV, and 70 formation energies by 0.05 (root mean squares; 2 and 4% of the gap). From each method's conduction edge, 136 levels lay on average 0.53 eV higher in r²SCAN than in the RPA with G₀W₀'s edge, and 0.38 higher in HSE06 (20 and 14% of G₀W₀'s gap). DD-PBE0's and HISS's differed from the RPA's by 2 and 4% of it (root mean squares), though their gaps are 19 and 23% wider. None of those was a one-electron level, or that of a hydroxyl's own search. The following tests are of the same methods in amorphous In–Ga–Zn oxides, and not in this film. At 34 sites r²SCAN's search was repeated with twice the effort and another seed. Of their 60 forms, 49 kept their energy within 0.05 eV. Seven came out lower, by up to 0.4 eV (about 30% of r²SCAN's gap), and four higher, by up to 0.75. Forms in five compositions were relaxed again in cells eight times as large, in r²SCAN at the lower cutoff and with no new search. Some bare vacancies then gave their electrons to the band, and fell by 0.4 to 1.5 eV (30% of r²SCAN's gap or more), so the small cell can hold forms that a film wouldn't. They were all three neutral ones whose filled level lay within 0.3 eV of the conduction edge, three of 13 from there to 0.7, and seven of nine at +1 within 0.6, but none of 13 deeper forms. With electrons kept at the defect, 39 levels moved by 0.05 eV (root mean square; 4% of that gap), and 81 formation energies by 0.06, but 20 others, in which more than five atoms move over 0.5 Å, by 0.18 (15%). Those tests were made before starts that rearrange the film were added at −1. With about twice the starts, that form's energy then stayed within 0.05 eV at 11 of 16 sites, fell at two, by up to 0.7 eV (about half of r²SCAN's gap), and rose at three, by up to 0.5. In cells eight times as large, 20 forms with two electrons trapped beside one H were relaxed again too. Five of the nine whose filled level lay over r²SCAN's conduction edge or within 0.3 eV of it gave them to the band, but none of 11 deeper ones. With their electrons kept, their levels moved by 0.05 eV (root mean square; 3% of r²SCAN's gap).", "lab_check": "Nothing that this method gives for defects in this film has been checked against measurements. Against six measured amorphous oxides with Sn or Mg, HSE06's gaps were on average 31% too narrow, and HISS's and DD-PBE0's 12 and 15% off (root mean squares). What follows is of the same method in oxides of In, Ga and Zn alone. We found no measured thermodynamic level or formation energy of this defect in an amorphous film, so those and their trends with composition are unchecked. In crystalline ZnO, r²SCAN makes H on an O site a shallow donor, as is observed. Five of hydrogen's harmonic wavenumbers in crystalline ZnO and In₂O₃ were 5.3% from measured ones in r²SCAN (root mean square, with the stretches' anharmonicity taken out), which just misses our bar of 5%. This defect's two were 8% low and 5% high. HSE06's gap of amorphous InGaZnO₄ is 21% under measured ones, and DD-PBE0's and HISS's are 8 to 9% over.", "cell": {"atoms": "Ga10 Sn20 Zn40 O95", "side_Å": 12.71, "film's_density_g/cm³": 5.86}, "site": "cell 4, site 130 (Ga2Sn), an O that was chosen at random, apart from its cell's others", "that_O_in_the_perfect_film": {"its_metals_(and_how_many_O_each_has)": "Ga at 1.89 Å (5 O), Ga at 1.92 Å (5 O), Sn at 2.13 Å (6 O)", "Bader_charge_e": -1.32, "electron's_potential_energy_over_the_mean_at_O_eV": -0.63, "atoms_within_3.5_Å_xyz": "O 0.00 0.00 0.00; Ga -1.16 1.44 0.41; Ga 0.13 -1.91 0.20; Sn 2.01 0.46 -0.54; O 2.27 -1.41 0.24; O -1.90 -2.15 -0.17; O 1.38 2.43 -0.79; O -2.85 0.61 -0.26; Ga -2.62 -0.87 -1.28; O 1.85 -0.30 -2.42; O -0.17 2.64 1.60; O -1.33 2.73 -0.95; O 1.25 -0.20 2.93; Zn 0.34 -1.50 -2.80; O 0.21 -2.68 1.84; O 2.68 1.39 1.23; O 0.63 -2.90 -1.36; O -1.51 -0.96 -2.76"}, "cell's_gap_eV": {"r²SCAN": 1.39, "HSE06": 2.55, "DD-PBE0": 3.5, "HISS": 3.46, "HSE06, relaxed": 2.63}, "calculated_static_permittivity_in_the_correction": 13.1, "charges": [{"charge": "+1", "starting_structures": "27", "hydrogen_is": "H on metal", "hydrogen": [{"nearest_O_Å": 2.46, "its_metals": "Ga at 1.59 Å (3 O), Zn at 1.89 Å (5 O)", "Bader_charge_e": -0.45}], "has_settled_at_another_O_site": {"its_metals_(and_how_many_O_each_has)": "Zn at 1.93 Å (5 O), Zn at 2.02 Å (4 O), Sn at 2.03 Å (6 O), Zn at 2.24 Å (5 O)", "Bader_charge_e": -1.29, "electron's_potential_energy_over_the_mean_at_O_eV": 0.28}, "from_the_chosen_site_Å": 2.57, "film's_change": {"furthest_move": "O by 2.72 Å", "move_over_0.5_Å": "5 O, 6 Zn and 1 Ga", "bonds_broken": "1 Ga–O and 8 Zn–O", "bonds_made": "1 Ga–O, 1 Sn–O and 7 Zn–O"}, "atoms_within_3.5_Å_xyz": "H 0.00 0.00 0.00; Ga 0.83 -0.83 -1.07; Zn -0.84 0.79 1.50; O 0.04 -1.18 2.16; O -0.99 2.38 -0.06; O 1.60 0.68 -1.91; Ga 0.34 2.12 -1.55; O -2.64 0.08 0.58; O 1.91 -1.94 -0.14; O -1.26 1.12 -2.21; O -0.37 -1.66 -2.27; Sn 2.04 -1.20 1.78; O 2.89 0.46 1.02; O 0.55 1.92 2.43; Zn 2.13 2.20 1.37; Sn -2.81 1.77 -0.75", "H's_wavenumbers_cm⁻¹": [1884, 816, 603], "formation_energy_eV": {"r²SCAN": 3.11, "HSE06": 3.13, "DD-PBE0": 3.55, "HISS": 3.7, "HSE06, relaxed": 3.17}, "of_which_the_images'_correction_in_r²SCAN_eV": 0.05, "formation_energy_at_the_chosen_site,_before_it_settles_eV": {"r²SCAN": 3.86, "HSE06": 3.85, "DD-PBE0": 4.25, "HISS": 4.36, "HSE06, relaxed": 3.89}, "to_add_for_a_free_energy_eV": {"note": "Those two gases can't be in equilibrium together. In H₂, water sets a far lower potential for O, which wasn't calculated."}}, {"charge": "0", "starting_structures": "10, of which 8 gave electrons to the conduction band", "hydrogen_is": "H on metal", "hydrogen": [{"nearest_O_Å": 2.778, "its_metals": "Ga at 1.58 Å (4 O)", "Bader_charge_e": -0.41}], "trapped_electrons": {"of_the_highest_filled_level": "Ga with 3 O has 15% (and gains 0.37 e), Sn with 5 O has 14% (and gains 0.45 e)", "closest_of_those_metals": "Ga–Sn at 2.87 Å, against 3.10 in the perfect film"}, "from_the_chosen_site_Å": 0.58, "film's_change": {"furthest_move": "O by 2.01 Å", "move_over_0.5_Å": "5 O, 1 Ga and 3 Zn", "bonds_broken": "1 Ga–O, 1 Sn–O and 7 Zn–O", "bonds_made": "1 Ga–O, 1 Sn–O and 7 Zn–O"}, "trapped_electrons'_Kohn–Sham_level_eV": {"r²SCAN": -1.13, "HSE06": -1.91, "DD-PBE0": -2.81, "HISS": -2.67, "HSE06, relaxed": -1.86}, "formation_energy_eV": {"r²SCAN": 4.88, "HSE06": 4.8, "DD-PBE0": 4.82, "HISS": 5.03, "HSE06, relaxed": 4.8}}, {"charge": "−1", "starting_structures": "64, of which 34 gave electrons to the conduction band, 5 trapped their charge elsewhere in the film and 6 went to another place or bonding", "hydrogen_is": "H on metal", "hydrogen": [{"nearest_O_Å": 2.751, "its_metals": "Ga at 1.55 Å (4 O)", "Bader_charge_e": -0.41}], "trapped_electrons": {"in_a_bond_or_lone_pair_whose_level_is_mixed_with_r²SCAN's_highest_valence_state,_or_lies_under_it": "Sn with 5 O (and gains 0.77 e), Ga with 3 O (and gains 0.48 e)", "closest_of_those_metals": "Sn–Ga at 2.61 Å, against 3.10 in the perfect film"}, "from_the_chosen_site_Å": 0.79, "film's_change": {"furthest_move": "O by 1.88 Å", "move_over_0.5_Å": "3 O, 1 Ga and 2 Zn", "bonds_broken": "1 Ga–O, 1 Sn–O and 6 Zn–O", "bonds_made": "1 Ga–O and 4 Zn–O"}, "atoms_within_3.5_Å_xyz": "H 0.00 0.00 0.00; Ga -0.82 1.31 -0.10; O -2.59 0.35 -0.85; O 0.17 2.60 1.06; Sn 2.61 0.27 -1.07; Ga 1.83 -2.14 -0.44; O -2.09 1.58 1.38; O 1.66 2.12 -1.35; O 1.04 -2.66 1.11; O -0.98 2.46 -1.57; Ga -2.21 -1.07 -1.88; O 1.97 -0.18 2.40; O -1.60 -2.56 -1.08; Zn 1.09 1.50 2.71", "H's_wavenumbers_cm⁻¹": [1968, 693, 557], "trapped_electrons'_Kohn–Sham_level_eV": {"HSE06": -2.09, "DD-PBE0": -2.99, "HISS": -2.85, "HSE06, relaxed": -2.05}, "formation_energy_eV": {"r²SCAN": 4.07, "HSE06": 3.6, "DD-PBE0": 3.2, "HISS": 3.34, "HSE06, relaxed": 3.55}, "of_which_the_images'_correction_in_r²SCAN_eV": 0.06, "to_add_for_a_free_energy_eV": {"note": "Those two gases can't be in equilibrium together. In H₂, water sets a far lower potential for O, which wasn't calculated."}}], "level_(+1/−1)_from_the_conduction_edge_eV": {"r²SCAN": 0.48, "HSE06": 0.24, "DD-PBE0": -0.17, "HISS": -0.18, "HSE06, relaxed": 0.19}, "stable_charge_at_the_conduction_edge,_before_any_hop": {"r²SCAN": "+1", "HSE06": "+1", "DD-PBE0": "−1", "HISS": "−1", "HSE06, relaxed": "+1"}, "those_methods_agree_on_it": false, "formation_energy_of_this_site's_vacancy_with_no_H,_before_any_settling_elsewhere,_by_charge_eV": {"0": {"r²SCAN": 4.72, "HSE06": 4.62, "DD-PBE0": 4.69, "HISS": 5.15, "HSE06, relaxed": 4.62}}, "energy_of_filling_it_from_H₂,_for_each_H,_with_electrons_at_the_conduction_edge_eV": {"from charge 0 to +1": {"r²SCAN": -0.85, "HSE06": -0.77, "DD-PBE0": -0.44, "HISS": -0.79, "HSE06, relaxed": -0.73}}, "notes": ["At charge +1, it settled outside the places or the bonding that were searched, and the values are for where it went.", "At charge −1, the film doesn't go back once the defect is undone, but in r²SCAN stays 0.95 eV over where it began."], "note_on_the_runs": "A run of rough relaxations has up to four, with the time of all and the steps of the longest.", "run_times": ["rough r²SCAN relaxations of a search, in our DFT code, 57 runs (165 atoms): 110 to 3,777 s each on 4 vCPUs (AMD EPYC, Intel Xeon).", "relaxations with a learned potential, and not DFT (165 atoms): 3 s on one shared H100.", "r²SCAN relaxation and single point, in our DFT code, 6 runs (165 atoms): 205 to 681 s each on 8 vCPUs (AMD EPYC, Intel Xeon).", "single points in HSE06, DD-PBE0, HISS, with the search for lower states, in our DFT code, 4 runs (165 atoms): 41 to 194 s each on one H100.", "HSE06 relaxation and single point, in our DFT code, 4 runs (165 atoms): 25 to 67 s each on one H100.", "r²SCAN force constants by finite differences, in our DFT code, 3 runs (165 atoms): 167 to 408 s each on 8 vCPUs (AMD EPYC, Intel Xeon).", "the molecule O₂ in each method, in our DFT code (2 atoms): 256 s on 8 vCPUs (AMD EPYC).", "the molecule H₂ in each method, in our DFT code (2 atoms): 149 s on 8 vCPUs (AMD EPYC).", "single points in HSE06, DD-PBE0, HISS, with the search for lower states, in our DFT code (165 atoms): 736 s on 16 vCPUs (AMD EPYC).", "HSE06 relaxation and single point, in our DFT code (165 atoms): 377 s on 16 vCPUs (AMD EPYC).", "single points in r²SCAN, HSE06, DD-PBE0, HISS, with the search for lower states, in our DFT code (165 atoms): 2,492 s on 32 vCPUs (AMD EPYC).", "single points in HSE06, with the search for lower states, in our DFT code (165 atoms): 40 s on one H100."]}